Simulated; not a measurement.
{"material": "amorphous Sb₄₅Se₅₅", "nominal_atomic_percent": {"Sb": 45.0, "Se": 55.0}, "how_its_cells_were_made": "A learned potential (a NEP) cooled 6 melts of about 100 atoms (starting temperature 1200 K) at 0.7 to 2.1 K/ps, under 0.3 GPa, and another, PET-MAD, annealed them. VASP, in r²SCAN+rVV10 without spin, then relaxed each glass's atoms and volume at 0 K. The melts were cooled under a load, which was chosen to bring six trial glasses near their measured densities. So fast a quench leaves more disorder than a real glass has, and the composition may really crystallise or unmix.", "cells": 6, "density": {"method": "The volume that VASP's r²SCAN+rVV10 gave after the learned potential's quench.", "known_error": "It was about 4% under the measured density in 32 chalcogenide glasses and films.", "g_per_cm3": 5.27}, "thermal_conductivity": {"method": "Calculated by the harmonic theory of Allen and Feldman, in r²SCAN+rVV10 without spin, by our plane-wave PAW DFT code. That relaxed each cell's atoms again at its volume, to 0.003 eV/Å, and found its force constants by perturbation theory, at 300 eV and Γ. They were interpolated to 4×4×4 wavevectors, with the long-ranged forces of the Born charges. A mode's diffusivity sums its couplings to the others by the heat flux, and we gave that sum's delta function a Gaussian's standard deviation of 0.31 to 0.34 meV, which is four spacings of the lower half of the modes. The modes have Bose–Einstein statistics, and the structure is frozen at every temperature. Anharmonicity, the long free paths of sound waves, any electrons' heat and a film's interfaces are left out.", "known_error": "It usually reads low, and it failed its check on changes. For about 35 chalcogenide glasses and films at room temperature, it gave a median of about 0.75 of the measured value, and 0.6 to 1.15 for eight in ten. Most bulk selenides read about 0.7, as did Ge₂Sb₂Te₅, the best-measured film, while one laboratory's films and two Te-rich glasses mostly read high. It followed the changes among bulk Ge–Ga–Se glasses, but among like tellurides it did worse than assuming none. Other temperatures are unchecked, and many such glasses soften or crystallise below 600 K.", "numerical_tests": "In tests on about ten chalcogenide cells, another k-point moved the value at 300 K by up to 4%, and the recommended 500 eV by about 1% at most. Leaving out the Born charges' forces lowered it by 2 to 6%. VASP's force constants, with our own sum, gave 7% more in one cell. Twice the atoms moved GeSe₂'s by −1 ± 3%.", "cautions": ["Some of these results are doubtful; see the notes after them."], "at_300_k_w_per_m_k": 0.173, "its_standard_error_over_the_cells": 0.006, "by_cell_at_300_k_w_per_m_k": {"1": 0.171, "2": 0.189, "3": 0.172, "4": 0.174, "5": 0.186, "6": 0.147}, "thermal_diffusivity_at_300_k_mm2_per_s": 0.134, "by_temperature_w_per_m_k": {"100 K": 0.155, "150 K": 0.166, "200 K": 0.17, "250 K": 0.172, "300 K": 0.173, "400 K": 0.175, "500 K": 0.175, "600 K": 0.176}, "notes_on_the_results": {"cautions": ["In cells 1 and 4, some interpolated modes away from Γ are imaginary, and are left out."]}}, "minimum_thermal_conductivity": {"method": "Cahill and Pohl's formula, for comparison, with the speeds of sound from Voigt's averages of VASP's r²SCAN+rVV10 elastic constants. For those a learned potential proposed how the ions follow a strain.", "known_error": "It reads high. For about 35 chalcogenides, the value at 300 K was a median 1.3 times the measured one, and 1.1 to 2.1 for eight in ten. Such cells' Young's moduli average about 14% under the measured ones, so the speeds are probably a little low.", "longitudinal_and_transverse_speeds_km_per_s": [2.23, 1.17], "at_300_k_w_per_m_k": 0.25, "at_high_temperature_w_per_m_k": 0.26}, "thermodynamics": {"method": "Our harmonic sums over the same r²SCAN+rVV10 modes of our DFT code, at constant volume.", "known_error": "They weren't checked against measurements. They leave out anharmonicity, expansion, the glass transition and the configurational entropy.", "heat_capacity_j_per_g_k": {"100 K": 0.197, "150 K": 0.225, "200 K": 0.236, "250 K": 0.242, "300 K": 0.246, "400 K": 0.249, "500 K": 0.251, "600 K": 0.252}, "vibrational_entropy_at_300_k_j_per_k_and_mole_of_atoms": 45.7, "zero_point_energy_mev_per_atom": 21.2}, "vibrations": {"method": "Our sums over the same harmonic r²SCAN+rVV10 modes and Allen–Feldman diffusivities of our DFT code, with the cells pooled. A participation ratio is 1 where all atoms share a mode's energy equally.", "known_error": "They weren't checked against measurements. In four cells of various glasses, VASP's wavenumbers agreed within about 5 cm⁻¹ (root mean square). So small a cell describes the lowest band poorly, and overstates a localised mode's participation ratio.", "columns": ["per cent of the modes", "their mean diffusivity in mm²/s", "per cent of the conductivity at 300 K", "their mean participation ratio at Γ", "per cent of the infrared intensity at Γ, by the Born charges of every cell"], "by_wavenumber_per_cm": {"0 to 20": [3.0, 0.494, 11.6, 0.4, 0.4], "20 to 40": [10.3, 0.285, 22.6, 0.5, 2.7], "40 to 60": [13.0, 0.201, 20.0, 0.49, 4.5], "60 to 80": [13.1, 0.142, 14.3, 0.46, 6.5], "80 to 100": [11.4, 0.109, 9.5, 0.39, 9.2], "100 to 120": [7.1, 0.071, 3.8, 0.25, 9.1], "120 to 140": [3.8, 0.045, 1.3, 0.11, 9.2], "140 to 160": [6.2, 0.062, 2.9, 0.16, 16.2], "160 to 180": [7.8, 0.073, 4.2, 0.24, 16.6], "180 to 200": [9.9, 0.072, 5.1, 0.27, 14.2], "200 to 220": [10.8, 0.055, 4.3, 0.25, 9.5], "220 to 240": [3.4, 0.019, 0.4, 0.11, 2.0], "240 to 260": [0.1, 0.002, 0.0, 0.03, 0.1]}}, "dielectric_response": {"method": "Perturbation theory in r²SCAN+rVV10 by our DFT code, on one shifted k-point, with the ions' part from the harmonic modes at Γ. One soft mode can dominate that part in a cell, so these are medians over every cell.", "known_error": "These weren't checked against measurements, and defect levels in a quenched cell's gap can inflate them. In 99 chalcogenide cells the electronic constant was a median 6% above that of a method in VASP, and the static one 9%. In cells 2, 3, 4 and 5, the program warned that the k-points may be too few for this response.", "electronic_dielectric_constant": 11.5, "static_dielectric_constant": 28.6, "mean_born_charges_e": {"Sb": 2.73, "Se": -2.24}}, "notes_on_the_results": {"remarks": ["1 of the 6 melts showed Bragg peaks at first, and ended amorphous only when cooled again, faster."]}, "run_times": ["r²SCAN+rVV10 relaxation, perturbation theory with a field and Allen–Feldman sums in our DFT code, 6 runs (98 to 102 atoms): 1,101 to 3,174 s each on 16 vCPUs (AMD EPYC)."]}